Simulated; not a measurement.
{"formula": "Sm3AgSiS7", "space_group": "P6_3", "property": "Pockels effect", "method": {"name": "r²SCAN perturbation theory for χ⁽²⁾, the Raman tensors, the Born charges and the vibrations at Γ, in a clamped cell at 0 K and at low optical frequency", "program": "Our DFT code, with our own scripts for combining those by Veithen, Gonze and Ghosez's formula", "known_error": "In our tests on ten bulk crystals with gaps over 1.5 eV in r²SCAN, a main entry was typically 16% from the measured one and 0.6 to 1.3 times it, but three or four times off against films of AlN and GaN, and other entries were rougher."}, "notes": ["r is in Voigt's notation, with x along a and z along c. Symmetry gives the entries that aren't listed, and all change sign in the inverted crystal.", "Each largest value is over all polarisations of the light and directions of the field. The field's sense, which isn't given, is the one that makes r positive, and its parts' signs follow that.", "A field E changes the refractive index n by −n³rE/2.", "The tests that give the known error had no compound of Sm.", "The remaining notes are on the crystal's structure and ground state.", "Sm is calculated as trivalent, with its 4f electrons held in the core, so their moment and levels are left out. Its PAW file is pslibrary's, regenerated with an added f projector that was set by agreement with VASP.", "Sm's empty 4f level may really lie below the conduction band, and narrow the gap.", "r²SCAN puts Cu's and Ag's filled d levels too high, so such a compound's gap is typically 0.6 to 1.1 eV too narrow, and can close."], "structure": {"cell": {"a": 10.209, "c": 5.711}, "sites": [["Ag", "2a", 0, 0, 0], ["Sm", "6c", 0.1243, 0.36, 0.4537], ["Si", "2b", "1/3", "2/3", 0.8632], ["S", "2b", "1/3", "2/3", 0.231], ["S", "6c", 0.093, 0.2697, 0.9703], ["S", "6c", 0.1139, 0.5898, 0.7167]], "relaxed_in": "r²SCAN", "starting_structure": "a calculated one from the Materials Project"}, "values": {"largest_r_pm_per_V": 1.26, "largest_n3r_pm_per_V": 22.1, "largest_n3r_over_the_permittivity_along_the_field_pm_per_V": 1.41, "of_the_largest_r": {"light_polarised": "along c", "field": "along c", "electrons_part_pm_per_V": 0.51, "ions_part_pm_per_V": 0.76, "clamped_permittivity_along_the_field": 15.6, "vibrations_that_give_most": [{"frequency_cm-1": 134, "part_pm_per_V": 0.33, "kinetic_energy": "50% on Sm and 43% on S"}, {"frequency_cm-1": 165, "part_pm_per_V": 0.27, "kinetic_energy": "67% on S and 29% on Sm"}, {"frequency_cm-1": 148, "part_pm_per_V": 0.2, "kinetic_energy": "51% on Sm and 46% on S"}]}, "r_pm_per_V": {"r33": 1.26, "r13": -0.35, "r41": 0.13, "r51": 0.13}, "electrons_parts_pm_per_V": {"r33": 0.51, "r13": 0.13, "r41": 0.0, "r51": 0.13}, "ions_parts_pm_per_V": {"r33": 0.76, "r13": -0.48, "r41": 0.13, "r51": 0.0}, "refractive_indices_for_light_polarised": {"across c": 2.626, "along c": 2.595}}, "ground_state": {"method": "r²SCAN", "program": "our DFT code", "energy_above_hull_meV_per_atom": 0, "magnetic_order_without_4f_moments": "none"}, "notes_on_the_results": {"notes": ["The electrons' response keeps r²SCAN's own gap, which is about 2.1 eV on its k-mesh, though a mesh can miss the band edges. The cell is clamped, as above its acoustic resonances, so the part that a piezoelectric strain adds is left out.", "The product n³r is largest for about the same light and field as r.", "The ratio of n³r to the clamped permittivity along the field is largest for about the same light and field as r."]}, "run_times": {"this_property": ["Our DFT code, r²SCAN DFPT Raman tensors and χ⁽²⁾ with their ground state (24 atoms, 36 k-points, 288-point k-mesh for the field's response in a reduced basis): 53 min on 32 vCPUs (Intel Xeon).", "Our DFT code, r²SCAN DFPT Γ-point phonons, permittivity and Born charges with their ground state (24 atoms, 45 k-points, 288-point k-mesh for the field's response in a reduced basis): 30 min on 16 vCPUs (Intel Xeon).", "Together these used 36 vCPU-hours."]}}